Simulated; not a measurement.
{"formula": "Sr9Cu2Zn4O14", "space_group": "C2/m", "property": "point defect", "of": {"defect": "Mg on Cu's site"}, "method": {"name": "HSE06 supercell at one k-point, with the atoms held where r²SCAN left them after a search in PBEsol, and corrected for its size", "program": "VASP 6.6.1, with our DFT code for the band gap and the permittivities, and pydefect 0.10.1 for the correction"}, "notes": ["Charges from +1 to −1 were calculated, in a supercell of 87 atoms whose images lie 10.8 Å apart. There, at one mean-value k-point, away from Γ, VASP relaxed eleven defect structures with PBEsol, and then, with r²SCAN, the best at each charge that the defect held. A relaxation stops, often at its first step in the second functional, once it is predicted to gain under 4 meV more in the first or 8 meV in the second, and that gain is counted. One that runs out of steps may have up to 50 meV left. The size correction (after Kumagai and Oba) uses a static permittivity of 12.0 to 13.2 by axis.", "This Mg has its usual valence at a charge of +1, so at −1 the last electrons may be trapped on the host's atoms beside it, or lie in its own 3s shell. Only the nearest neighbours are listed, so longer bonds may be left out.", "The remaining notes are on the crystal's structure and ground state.", "r²SCAN binds monovalent Cu in oxides too weakly against divalent Cu and the metal, by about 0.1 eV for each Cu atom in our test against measurement. So it makes Cu₂O unstable against CuO and Cu, though the real one is stable.", "r²SCAN puts Cu's and Ag's filled d levels too high, so such a compound's gap is typically 0.8 to 1.5 eV too narrow, and can close."], "caution": "Some of these results are doubtful; see the notes after them.", "values": {"host_band_gap_eV": 3.63, "stable_charges": [1, -1], "further_charges_may_be_stable": true, "transition_levels": [{"charges": "+1/-1", "above_valence_band_eV": 3.58, "below_conduction_band_eV": 0.05}]}, "structure": {"cell": {"a": 22.109, "b": 3.614, "c": 11.298, "beta": 98.62}, "sites": [["Sr", "2a", 0, 0, 0], ["Sr", "4i", 0.0096, 0, 0.3087], ["Sr", "4i", 0.1866, 0, 0.3977], ["Sr", "4i", 0.1862, 0, 0.7251], ["Sr", "4i", 0.1934, 0, 0.0703], ["Cu", "4i", 0.3933, 0, 0.1238], ["Zn", "4i", 0.3899, 0, 0.7972], ["Zn", "4i", 0.3975, 0, 0.4616], ["O", "4i", 0.0811, 0, 0.5906], ["O", "4i", 0.0936, 0, 0.1437], ["O", "4i", 0.2974, 0, 0.7689], ["O", "4i", 0.3033, 0, 0.4297], ["O", "4i", 0.3095, 0, 0.0986], ["O", "4i", 0.4114, 0, 0.6355], ["O", "4i", 0.4748, 0, 0.1497]], "relaxed_in": "r²SCAN", "starting_structure": "a measured one from the Crystallography Open Database"}, "ground_state": {"method": "r²SCAN", "program": "our DFT code", "energy_above_hull_meV_per_atom": 2, "magnetic_order": "none"}, "notes_on_the_results": {"notes": ["VASP then ran HSE06 on three of the defect's structures and on the perfect cell, with the atoms held. Those are the states that were stable in r²SCAN or might become so, and the hybrid hasn't tested any other charge. The valence-band top is the perfect cell's highest level, moved by r²SCAN's step from its k-point to the true top, and the gap of 3.6 eV is HSE06's by our DFT code.", "As the Fermi level rises through the gap, the defect's charge goes from +1 to −1. (+1/−1) lies 3.58 eV above the valence-band top and 0.05 eV below the conduction-band bottom. It takes more than one electron at once, but there the charge 0 lies 0.00 eV higher by a hydrogen-like estimate, so near that a negative U isn't shown.", "Counting from the valence-band top, the study from r²SCAN's energies, in the same gap, has (+1/−1) at 3.51 eV.", "At a charge of +1, it has 3 O at 1.88 to 2.22 Å, where Cu had 2 O at 1.78 to 1.83 Å, and lies 0.9 Å off the site. At a charge of −1, it has 2 O at 1.87 to 1.95 Å, where Cu had 2 O at 1.78 to 1.83 Å, and lies 0.4 Å off the site.", "At a charge of −1 the extra electrons spread widely from each of the search's usual starting structures that settled in PBEsol, whose conduction band lies too low. So three distorted starting structures were relaxed again at a k-point where that band lies 0.54 eV higher. The lowest structure that kept those electrons localised was relaxed in r²SCAN at the usual k-point, and kept them there too.", "The level (+1/−1) lies so near the conduction-band bottom that the charge −1 may not be stable. HSE06 often makes so wide a gap too narrow, by a few tenths of an eV or, in the widest, by over 2 eV, so levels may lie further from one edge or both than is given, and one just inside the true gap may be missed."], "on_the_method": {"known_error": "Twenty donors' levels were 0.13 eV from measured ones on average, but the eight deeper than 0.1 eV were 0.3 off and the worst 1.2."}}, "run_times": {"this_property": ["Our DFT code, r²SCAN single point (29 atoms, 40 k-points): 28 s on 4 vCPUs (AMD EPYC).", "Our DFT code, HSE06 single point with band energies (29 atoms, 40 k-points, bands at 2 k-points): 4.3 min on 32 vCPUs (AMD EPYC).", "Our DFT code, r²SCAN single point with band energies (29 atoms, 60 k-points, bands at 4 k-points): 11 s on 16 vCPUs (AMD EPYC).", "Our DFT code, r²SCAN DFPT Γ-point phonons, permittivity and Born charges with their ground state (29 atoms, 40 k-points, further k-points of its own for the field's response): 3.1 min on 16 vCPUs (AMD EPYC).", "pydefect, finite-size charge corrections, 12 runs: 2 to 3 s each on 4 vCPUs, summing to 32 s.", "Its runs, timed or not, include those on the perfect crystal, and the semilocal search for the defect's structures."]}}